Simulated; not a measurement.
{"material": "amorphous Sn₇₆Zn₂₄ oxide", "nominal_atomic_percent": {"O": 63.77, "Sn": 27.54, "Zn": 8.7}, "how_its_cells_were_made": "The learned potential PET-MAD-S 1.6 cooled 6 melts of about 101 atoms (starting temperature 3200 to 3700 K) at 71 to 82 K/ps, with its pressure corrected to DFT's, to 45% of their starting temperature, and then to 300 K in a few ps. VASP, in r²SCAN+rVV10 without spin, then relaxed each glass's atoms and volume at 0 K. Springs kept the hot anions from pairing. So fast a quench leaves more disorder than a real glass has, and the composition may really crystallise or unmix.", "cell": "Number 4 of 6. One cell's values scatter about the glass's.", "atoms_in_the_cell": {"O": 64, "Sn": 28, "Zn": 8}, "structure": {"method": "A learned potential's quench, last relaxed in r²SCAN+rVV10 by our DFT code.", "cubic_cell_side_angstrom": 10.913, "positions_angstrom": {"O": [[6.72, 4.62, 3.42], [5.58, 10.68, 0.81], [3.79, 8.55, 0.39], [5.29, 3.34, 7.93], [3.98, 0.7, 7.17], [0.08, 5.45, 0.45], [2.32, 2.62, 6.82], [3.5, 5.34, 9.89], [7.52, 0.89, 4.39], [6.44, 6.52, 1.55], [4.13, 5.32, 3.11], [10.6, 9.67, 9.66], [10.09, 4.2, 3.54], [0.06, 2.07, 2.54], [6.61, 4.83, 10.33], [6.02, 7.97, 10.03], [5.87, 5.91, 8.06], [3.95, 7.43, 4.82], [10.6, 10.48, 3.57], [8.03, 10.56, 9.83], [6.72, 0.8, 7.04], [4.84, 3.71, 1.04], [3.13, 1.43, 2.1], [0.18, 7.23, 7.84], [0.81, 4.67, 8.97], [9.75, 8.24, 5.47], [7.47, 3.32, 5.69], [3.63, 8.12, 7.73], [1.65, 10.61, 0.87], [7.83, 8.83, 1.44], [2.05, 4.08, 3.94], [1.49, 7.37, 10.36], [10.67, 8.68, 1.46], [1.73, 1.41, 4.47], [4.56, 2.75, 4.25], [0.31, 4.5, 6.12], [9.06, 5.24, 8.95], [9.56, 2.9, 0.06], [8.66, 5.03, 1.46], [2.19, 6.8, 2.06], [0.61, 1.75, 9.29], [6.1, 6.23, 5.58], [1.14, 0.01, 7.25], [8.73, 5.79, 5.98], [1.12, 7.17, 4.87], [7.96, 7.85, 7.92], [3.02, 10.56, 9.58], [9.93, 1.8, 5.08], [7.14, 2.41, 1.92], [9.28, 2.08, 8.01], [5.16, 8.44, 2.89], [10.1, 6.83, 3.12], [8.95, 7.37, 10.56], [6.61, 9.12, 6.13], [7.55, 7.36, 3.76], [9.01, 10.57, 7.03], [1.91, 3.86, 1.3], [1.93, 9.29, 3.15], [8.88, 0.36, 1.33], [6.41, 2.11, 10.0], [5.6, 10.26, 8.81], [4.32, 10.85, 4.6], [3.74, 2.09, 9.67], [3.11, 5.43, 6.22]], "Sn": [[10.63, 6.43, 6.15], [3.46, 1.56, 5.43], [10.18, 3.4, 9.19], [4.85, 3.89, 9.86], [7.36, 6.49, 9.36], [1.35, 0.48, 2.68], [7.38, 9.81, 7.99], [1.79, 8.61, 1.06], [10.46, 3.84, 1.57], [0.44, 3.06, 4.65], [4.17, 8.96, 9.36], [7.18, 0.96, 0.49], [9.34, 9.6, 0.24], [10.63, 6.51, 9.58], [5.69, 6.54, 3.55], [10.88, 8.54, 3.73], [6.78, 4.35, 1.39], [8.38, 1.58, 6.23], [8.57, 6.99, 1.92], [10.45, 0.2, 8.34], [7.84, 7.58, 5.75], [2.57, 6.02, 4.18], [4.5, 6.73, 6.73], [5.39, 1.37, 8.43], [2.32, 1.17, 8.35], [2.13, 5.61, 0.38], [5.82, 8.64, 1.05], [3.47, 3.36, 2.55]], "Zn": [[6.14, 10.62, 5.04], [9.2, 0.88, 3.25], [3.69, 9.18, 3.98], [6.51, 4.46, 6.85], [6.49, 2.58, 3.91], [1.91, 4.44, 7.37], [8.44, 4.62, 4.42], [3.5, 0.59, 0.37]]}}, "density": {"method": "The volume that VASP's r²SCAN+rVV10 gave after the learned potential's quench.", "known_error": "It was 4% from the measured density (root mean square) in 45 oxide glasses and dense films.", "g_per_cm3": 6.22}, "thermal_conductivity": {"method": "Calculated by the harmonic theory of Allen and Feldman, in r²SCAN+rVV10 without spin, by our plane-wave PAW DFT code. That relaxed the cell's atoms again at its volume, to 0.003 eV/Å, and found its force constants by perturbation theory, at 500 eV and Γ. They were interpolated to 4×4×4 wavevectors, with the long-ranged forces of the Born charges. A mode's diffusivity sums its couplings to the others by the heat flux, and we gave that sum's delta function a Gaussian's standard deviation of 1.1 meV, which is four spacings of the lower half of the modes. The modes have Bose–Einstein statistics, and the structure is frozen at every temperature. Anharmonicity, the long free paths of sound waves, any electrons' heat and a film's interfaces are left out.", "known_error": "It usually reads low, and it failed its check on films. For about 55 bulk oxide glasses at room temperature, it gave a median 0.8 of the measured value, and 0.65 to 1.1 for eight in ten. About a quarter of those were measured as diffusivities, which we multiplied by our own heat capacities. For 19 oxide and nitride films the median was 0.8 too, but that range was 0.5 to 1.6, and it predicted the changes between one laboratory's films no better than assuming none. In–Zn and In–Ga–Zn oxides read 0.45 to 0.75, and no oxide of Hf or Zr could be checked. Other temperatures are nearly unchecked, and the cold values can be much lower still, as Si₃N₄'s was at 100 K.", "at_300_k_w_per_m_k": 0.728, "along_x_y_and_z_at_300_k_w_per_m_k": [0.729, 0.725, 0.732], "by_temperature_w_per_m_k": {"100 K": 0.392, "150 K": 0.522, "200 K": 0.615, "250 K": 0.681, "300 K": 0.728, "400 K": 0.787, "500 K": 0.819, "600 K": 0.839}}, "dielectric_response": {"method": "Perturbation theory in r²SCAN+rVV10 by our DFT code, on a shifted 2×2×2 mesh, with the ions' part from the harmonic modes at Γ. One soft mode can dominate that part in a cell.", "known_error": "These weren't themselves checked against measurements. In 356 oxide cells both constants were a median 2% above those of a method in VASP, whose static constant erred by about 25% against measured oxides. That one was 1.6 to 1.8 times too high for five of nine films with much La or Zr, and only 0.4 to 0.6 of the four highest measured constants, those of Nb₂O₅, SrTa₂O₆, LaLuO₃ and a bismuth borate.", "electronic_dielectric_constant": 4.14, "static_dielectric_constant": 12.7, "mean_born_charges_e": {"O": -2.04, "Sn": 4.02, "Zn": 2.24}}, "run_times": ["r²SCAN+rVV10 relaxation, perturbation theory with a field and Allen–Feldman sums in our DFT code (100 atoms): 453 s on 16 vCPUs (AMD EPYC)."]}